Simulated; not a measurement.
{"formula": "SbAs3Se6", "space_group": "P2_1/m", "property": "point defect", "of": {"defect": "As on Sb's site"}, "method": {"name": "HSE06 supercell at one k-point, with the atoms held where r²SCAN+rVV10 left them after a search in PBEsol, and corrected for its size", "program": "VASP 6.6.1, with our DFT code for the band gap and the permittivities, and pydefect 0.10.1 for the correction", "known_error": "This sort of defect wasn't checked systematically, but donors' levels deeper than 0.1 eV were 0.3 eV from measured ones on average, and anion vacancies' 0.5 eV."}, "notes": ["Charges from +2 to −2 were calculated, in a supercell of 60 atoms whose images lie 11.4 Å apart. There, at one mean-value k-point, away from Γ, VASP relaxed 14 defect structures with PBEsol, and then, with r²SCAN+rVV10, the best at each charge that the defect held. A relaxation stops, often at its first step in the second functional, once it is predicted to gain under 4 meV more in the first or 8 meV in the second, and that gain is counted. One that runs out of steps may have up to 50 meV left. The size correction (after Kumagai and Oba) uses a static permittivity of 16 to 118 by axis.", "An electron that might trap itself beside it wasn't sought. Only the nearest neighbours are listed, so longer bonds may be left out.", "The remaining notes are on the crystal's structure and ground state.", "Without spin–orbit coupling, a narrow gap in r²SCAN+rVV10 of a compound of Sb, Te, Hg or Tl can be too wide as well as too narrow."], "caution": "Some of these results are doubtful; see the notes after them.", "values": {"host_band_gap_eV": 0.94, "stable_charges": null, "transition_levels": [{"charges": "0/-2", "above_valence_band_eV": null, "below_conduction_band_eV": null}]}, "structure": {"cell": {"a": 11.642, "b": 3.809, "c": 12.126, "beta": 107.32}, "sites": [["Sb", "2e", 0.1679, 0.25, 0.4781], ["As", "2e", 0.3645, 0.25, 0.947], ["As", "2e", 0.5882, 0.25, 0.6299], ["As", "2e", 0.9143, 0.25, 0.1488], ["Se", "2e", 0.14, 0.25, 0.9928], ["Se", "2e", 0.2532, 0.25, 0.2959], ["Se", "2e", 0.5602, 0.25, 0.8944], ["Se", "2e", 0.6041, 0.25, 0.437], ["Se", "2e", 0.7385, 0.25, 0.2149], ["Se", "2e", 0.984, 0.25, 0.6312]], "relaxed_in": "r²SCAN+rVV10", "starting_structure": "a calculated one from the Alexandria database"}, "ground_state": {"method": "r²SCAN+rVV10", "program": "our DFT code", "energy_above_hull_meV_per_atom": 27, "magnetic_order": "none"}, "notes_on_the_results": {"notes": ["VASP then ran HSE06 on two of the defect's structures and on the perfect cell, with the atoms held. Those are the states that were stable in r²SCAN or might become so, and the hybrid hasn't tested any other charge. The valence-band top is the perfect cell's highest level, moved by r²SCAN's step from its k-point to the true top, and the gap of 0.9 eV is HSE06's by our DFT code. These values leave out spin–orbit coupling, which narrows the ground state's gap by 0.02 eV.", "As the Fermi level rises through the gap, the defect's charge seems to go from 0 to −2. (0/−2) isn't settled: at a charge of −1, its hole might trap itself in so polar a crystal, and no distortion that would trap it was calculated. Whatever that state's energy, the charges 0 and −2 cross 0.94 eV above the valence-band top and 0.01 eV below the conduction-band bottom. The charge of 0 may not be stable at all, since the state at a charge of −1 may lie lower. No positive state was found to be stable in the gap.", "Counting from the valence-band top, the study from r²SCAN+rVV10's energies, in the same gap, has (0/−2) unsettled at 0.87 eV.", "At a charge of 0, it has 6 Se at 2.45 to 3.34 Å, where Sb had 6 Se at 2.67 to 3.22 Å, and lies 0.3 Å off the site. At a charge of −2, it has 4 Se at 2.45 to 3.29 Å and 1 Sb at 2.76 Å, where Sb had 6 Se at 2.67 to 3.22 Å (of which 2 Se are now 3.23 to 3.64 Å away), and lies 0.6 Å off the site."]}, "run_times": {"this_property": ["Our DFT code, r²SCAN single point (20 atoms, 18 k-points): 13 s on 4 vCPUs (AMD EPYC).", "Our DFT code, r²SCAN single point (20 atoms, 72 k-points): 13 s on 16 vCPUs (AMD EPYC).", "Our DFT code, r²SCAN single point with band energies, 3 runs (20 atoms, 48 k-points): from 11 s (bands at 24 k-points) to 31 s (bands at 92 k-points) on 16 vCPUs (AMD EPYC), summing to 55 s.", "Our DFT code, r²SCAN single point with band energies (20 atoms, 42 k-points, bands at 4 k-points): 30 s on 4 vCPUs (AMD EPYC).", "Our DFT code, HSE06 single point with band energies (20 atoms, 36 k-points, bands at 5 k-points): 81 min on 32 vCPUs (AMD EPYC).", "Our DFT code, r²SCAN DFPT Γ-point phonons, permittivity and Born charges with their ground state (20 atoms, 72 k-points, further k-points of its own for the field's response): 9.3 min on 16 vCPUs (AMD EPYC).", "Our DFT code, r²SCAN DFPT Γ-point phonons with their ground state (20 atoms, 320 k-points): 11 min on 16 vCPUs (AMD EPYC).", "pydefect, finite-size charge corrections, 15 runs: 2 to 4 s each on 4 vCPUs, summing to 37 s.", "Its runs, timed or not, include those on the perfect crystal, and the semilocal search for the defect's structures."]}}